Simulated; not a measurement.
{"formula": "C6H7CdI2NO", "space_group": "P-1", "property": "orbital make-up of the electronic states", "method": {"name": "r²SCAN+rVV10, with Löwdin's projections of the states", "program": "our DFT code", "known_error": "In our tests on 61 crystals, our DFT code and VASP agreed within 0.05 eV on a centre and 1 point on a share nine times in ten, but another choice of orbitals often changes a share by 10 to 60% of itself, and typically moves a centre by 0.1 eV, or by 0.3 for an early metal's d and 0.7 for a metal's p."}, "notes": ["Our DFT code projects the states on free atoms' orbitals, made orthogonal by Löwdin's method, and our own script averages over energy, so counts and shares are approximate.", "A shell's centre is the mean energy of the middle 80% of its filled states, over all its element's atoms, and its marks are the means around their 10% and 90% points. Its count includes its share of the bonds, so a formally empty shell has one too.", "What a shell has below the lowest energy that is counted, as in the 2s bands of N, O and F, is left out, so its count can be short.", "In our tests against measurement (in arXiv:1505.05245 and arXiv:2007.11150), r²SCAN put the d states of Zn and Cd 1.6 to 3.2 eV too high.", "Energies are from the valence-band top, and states are counted down to −12 eV, or −17 for Cd 4d. A shell may have gaps between its marks, so its centre is a mean and needn't be a level. Weight in a distant band can pull a mark far out, and the centre too.", "The shares of the highest filled and the lowest empty state are means over any states that are degenerate with them. Those within 0.3 eV can differ, since a flatter band nearby can outweigh that state.", "The rest of the states lies in shells that aren't named, such as most elements' outer s, or in no orbital, as between the atoms. Most metals' empty p shells aren't projected on, so their neighbours' counts and shares take in part of that weight.", "These states are calculated without spin–orbit coupling, which would split I 5p.", "The remaining notes are on the crystal's structure and ground state.", "The gap in r²SCAN+rVV10 is typically 20 to 30% too narrow, by our tests.", "With spin–orbit coupling a gap in r²SCAN+rVV10 is usually too narrow, so it needn't be nearer the real one than the gap without."], "values": {"filled_shells": {"N 2p": {"electrons_per_atom": 2.2, "centre_eV": -6.68, "lower_mark_eV": -8.8, "upper_mark_eV": -2.1}, "H 1s": {"electrons_per_atom": 0.6, "centre_eV": -5.61, "lower_mark_eV": -9.1, "upper_mark_eV": -3.5}, "Cd 4d": {"electrons_per_atom": 10.0, "centre_eV": -7.4, "lower_mark_eV": -8.0, "upper_mark_eV": -6.8}, "C 2p": {"electrons_per_atom": 2.7, "centre_eV": -5.03, "lower_mark_eV": -8.7, "upper_mark_eV": -1.8}, "O 2p": {"electrons_per_atom": 4.7, "centre_eV": -3.57, "lower_mark_eV": -8.7, "upper_mark_eV": -0.9}, "I 5p": {"electrons_per_atom": 5.6, "centre_eV": -1.0, "lower_mark_eV": -2.6, "upper_mark_eV": -0.3}}, "shares_within_0.3_eV_of_the_valence_band_top_percent": {"I 5p": 89, "O 2p": 4, "C 2p": 4, "Cd 4d": 1, "N 2p": 1, "the rest": 1}, "shares_within_0.3_eV_of_the_conduction_band_bottom_percent": {"C 2p": 60, "N 2p": 20, "H 1s": 4, "O 2p": 3, "I 5p": 3, "the rest": 10}, "shares_of_the_highest_filled_state_percent": {"I 5p": 93, "O 2p": 2, "C 2p": 2, "Cd 4d": 1, "N 2p": 1, "the rest": 1}, "shares_of_the_lowest_empty_state_percent": {"C 2p": 59, "N 2p": 20, "H 1s": 4, "I 5p": 3, "O 2p": 2, "the rest": 12}}, "structure": {"cell": {"a": 6.904, "b": 8.358, "c": 9.89, "alpha": 104.16, "beta": 96.58, "gamma": 102.86}, "sites": [["N", "2i", 0.1543, 0.2837, 0.203], ["H", "2i", 0.1446, 0.1768, 0.3695], ["H", "2i", 0.1655, 0.3989, 0.0408], ["H", "2i", 0.2412, 0.8519, 0.4837], ["H", "2i", 0.2579, 0.4628, 0.5518], ["H", "2i", 0.2824, 0.6933, 0.2077], ["H", "2i", 0.3716, 0.7724, 0.6067], ["H", "2i", 0.4929, 0.8465, 0.4759], ["Cd", "2i", 0.2462, 0.038, 0.9258], ["C", "2i", 0.1781, 0.2969, 0.3428], ["C", "2i", 0.1897, 0.4236, 0.1549], ["C", "2i", 0.24, 0.456, 0.44], ["C", "2i", 0.2535, 0.5837, 0.2494], ["C", "2i", 0.2805, 0.6041, 0.3953], ["C", "2i", 0.3505, 0.7777, 0.4972], ["O", "2i", 0.0929, 0.1287, 0.1111], ["I", "2i", 0.1722, 0.1853, 0.7132], ["I", "2i", 0.3657, 0.7324, 0.9056]], "relaxed_in": "r²SCAN+rVV10", "starting_structure": "a measured one from the Crystallography Open Database"}, "ground_state": {"method": "r²SCAN+rVV10", "program": "our DFT code", "energy_above_hull_meV_per_atom": 239, "magnetic_order": "none"}, "run_times": {"this_property": ["Our DFT code, r²SCAN+rVV10 single point with density of states (36 atoms, 48 k-points, 378-point k-mesh for the density of states): 86 s on 16 vCPUs (AMD EPYC)."]}}